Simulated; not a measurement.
{"formula": "LaZnGeO", "space_group": "P4/nmm", "property": "electric field gradients and quadrupole couplings", "method": {"name": "r²SCAN", "program": "dft", "known_error": "In our tests on 74 crystals, 83 quadrupole couplings of various elements lay typically 10% from the measured ones, and within 25% four times in five, though small ones can be far off."}, "notes": ["The gradients are for atoms at rest. Vzz is the tensor's principal value of largest size. A coupling is the size of eQVzz/h, for the isotope's tabulated quadrupole moment Q (Stone, IAEA, INDC(NDS)-0833, 2021)."], "caution": "Some of these results are doubtful; see the notes after them.", "structure": {"origin_choice": 2, "cell": {"a": 4.116, "c": 9.043}, "sites": [["La", "2c", 0.25, 0.25, 0.3671], ["Zn", "2a", 0.75, 0.25, 0], ["Ge", "2c", 0.25, 0.25, 0.8351], ["O", "2b", 0.75, 0.25, 0.5]], "relaxed_in": "r²SCAN", "starting_structure": "a calculated one from the Alexandria database"}, "values": {"sites": {"La": {"Vzz_1e21_V_per_m2": 8.52, "asymmetry": 0.0, "Vzz_axis": "along c", "isotope": "139La", "quadrupole_coupling_size_MHz": 42.4, "highest_NQR_line_MHz": 9.09}, "Zn": {"Vzz_1e21_V_per_m2": null}, "Ge": {"Vzz_1e21_V_per_m2": -0.75, "asymmetry": 0.0, "isotope": "73Ge", "quadrupole_coupling_size_MHz": 3.57, "highest_NQR_line_MHz": 0.595}, "O": {"Vzz_1e21_V_per_m2": 0.73, "asymmetry": 0.0, "isotope": "17O", "quadrupole_coupling_size_MHz": 0.451, "highest_NQR_line_MHz": 0.135}}}, "ground_state": {"method": "r²SCAN", "program": "dft", "energy_above_hull_meV_per_atom": 35, "magnetic_order": "none"}, "notes_on_the_results": {"notes": ["In 10²¹ V/m², Vzz comes out as −0.12 (asymmetry 0.00) at Zn. That isn't given as a value, since it changes much with the k-points.", "At Ge and O, a coarser mesh of k-points may change the gradient by up to a quarter, or by 0.04 × 10²¹ V/m² where it is small."]}, "run_times": {"this_property": ["r²SCAN single point with electric field gradients (8 atoms, 2,700 k-points): 14 s on 16 vCPUs (AMD EPYC).", "r²SCAN single point with electric field gradients (8 atoms, 1,210 k-points): 19 s on 4 vCPUs (AMD EPYC).", "Together these used 5.0 vCPU-minutes."]}}